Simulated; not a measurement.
{"formula": "PbCuAs2O7", "space_group": "P2_1/c", "property": "altermagnetism and spin splitting", "method": {"name": "r²SCAN+U (U = 3 eV on Cu)", "program": "dft", "known_error": "Its classing of a given order agreed with a second analysis for all 137 antiferromagnets in our tests, so it is as sure as the calculated order and structure."}, "notes": ["These values belong to the calculated collinear order, which may well not be the real one, and another order would have others.", "The values leave out spin–orbit coupling.", "The remaining notes are on the crystal's structure and ground state.", "In our tests on ten oxides and oxychlorides of divalent Cu, the gap in r²SCAN with a U missed measured ones by 0.4 eV on average, and was from 1.0 too narrow to 0.4 too wide.", "r²SCAN+U can choose the wrong magnetic order, or give one to a crystal that really has none.", "Where Cu is beyond divalent, the gap and the moments can be false: r²SCAN with a U gave both to LaCuO₃, whose films are paramagnetic metals (Wang et al., arXiv:2504.07369, 2025)."], "caution": "Some of these results are doubtful; see the notes after them.", "structure": {"cell": {"a": 5.588, "b": 8.413, "c": 14.018, "beta": 111.62}, "sites": [["Pb", "4e", 0.0177, 0.1828, 0.2253], ["Cu", "4e", 0.3189, 0.6354, 0.6172], ["As", "4e", 0.3349, 0.1901, 0.0083], ["As", "4e", 0.4088, 0.0264, 0.6589], ["O", "4e", 0.0939, 0.1752, 0.8954], ["O", "4e", 0.1575, 0.047, 0.6947], ["O", "4e", 0.2811, 0.0977, 0.1056], ["O", "4e", 0.3266, 0.6207, 0.7614], ["O", "4e", 0.3295, 0.1047, 0.5364], ["O", "4e", 0.3629, 0.6504, 0.485], ["O", "4e", 0.4992, 0.1617, 0.3469]], "relaxed_in": "r²SCAN+U (U = 3 eV on Cu)", "starting_structure": "a calculated one from the Materials Project"}, "values": {"is_altermagnet": false, "largest_spin_moment_within_a_sphere_μB": 0.73, "best_other_order_less_best_altermagnet_meV_per_magnetic_atom": -0.2}, "ground_state": {"method": "r²SCAN+U", "program": "dft", "energy_above_hull_meV_per_atom": 0, "magnetic_order": "antiferromagnetic"}, "notes_on_the_results": {"notes": ["In the calculated order, spins are opposed in all of the Cu–Cu pairs at 4.48 Å and in all at 5.00 Å. The real crystal's pattern can be another.", "It isn't an altermagnet, since an inversion takes one spin's atoms to the other's, which makes the two spins' bands the same at every k-point. Of the orders that were searched, the best altermagnet lies within 0.5 meV per Cu of it, which is too close to rank. That compares the best order of each sort on the structure and k-points of the search's rougher runs, and so leaves out what each gains by relaxing."]}}